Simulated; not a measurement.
{"formula": "AgPdInF6", "space_group": "P4_2nm", "property": "band gap", "method": {"name": "HSE06, without phonons or spin–orbit coupling", "program": "dft", "known_error": "In our one test on a magnet of a 4d or 5d metal HSE06's gap was about 2 eV wider than the measured one, and in 44 magnetic insulators of 3d metals it missed by 0.7 eV on average."}, "notes": ["Whether the gap is direct is judged in the zone of the magnetic cell, which is twice as large as the crystal's primitive cell and folds its bands.", "Excitations within a partly filled d shell can absorb light far below this gap.", "HSE06 with spin–orbit coupling isn't set up here for magnets.", "Spin–orbit coupling, which is left out, may change this gap.", "The remaining notes are on the crystal's structure and ground state.", "r²SCAN can choose the wrong magnetic order, or give one to a crystal that really has none."], "values": {"band_gap_eV": 2.92, "gap_type": "indirect, but nearly direct", "least_direct_gap_eV": 2.95, "band_gap_with_spin_orbit_eV": null}, "structure": {"cell": {"a": 5.144, "c": 10.277}, "sites": [["Ag", "2a", 0, 0, 0], ["Pd", "2a", 0, 0, 0.331], ["In", "2a", 0, 0, 0.6668], ["F", "4c", 0.1777, 0.1777, 0.5052], ["F", "4c", 0.2021, 0.2021, 0.8112], ["F", "4c", 0.2142, 0.2142, 0.1801]], "relaxed_in": "r²SCAN", "starting_structure": "a calculated one from the Alexandria database"}, "ground_state": {"method": "r²SCAN", "program": "dft", "energy_above_hull_meV_per_atom": 41, "band_gap_eV": 1.33, "magnetic_order": "antiferromagnetic"}, "run_times": {"this_property": ["HSE06 single point with band energies (36 atoms, 12 k-points, bands at 6 k-points, spin-polarised): 95 s on 32 vCPUs (AMD EPYC)."]}}